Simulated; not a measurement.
{"formula": "LaCo5", "space_group": "P6/mmm", "property": "orbital make-up of the electronic states", "method": {"name": "r²SCAN, with Löwdin's projections of the states", "program": "our DFT code", "known_error": "In our tests on 61 crystals, our DFT code and VASP agreed within 0.05 eV on a centre and 1 point on a share nine times in ten, but another choice of orbitals often changes a share by 10 to 60% of itself, and typically moves a centre by 0.1 eV, or by 0.3 for an early metal's d and 0.7 for a metal's p."}, "notes": ["Our DFT code projects the states on free atoms' orbitals, made orthogonal by Löwdin's method, and our own script averages over energy, so counts and shares are approximate.", "A shell's centre is the mean energy of the middle 80% of its filled states, over all its element's atoms, and its marks are the means around their 10% and 90% points. Its count includes its share of the bonds, so a formally empty shell has one too.", "Energies are from the Fermi level, and states are counted down to −12 eV, or −17 for La 5d. A shell may have gaps between its marks, so its centre is a mean and needn't be a level. Weight in a distant band can pull a mark far out, and the centre too.", "Densities of states are of both spins, and are converged to about 5%, except beside narrow peaks and in dips. Those at the Fermi level are averaged over about 0.1 eV, so beside a steep edge they take in its tail.", "The rest of the states lies in shells that aren't named, such as most elements' outer s, or in no orbital, as between the atoms. Most metals' empty p shells aren't projected on, so their neighbours' counts and shares take in part of that weight.", "The d shell of La is wide enough to take in part of the neighbours' states, so its weight in the filled states and at the Fermi level can be too high.", "The f shell of La is empty in the free atom, so its count is mixed in from other states, and its weight in the filled states and at the Fermi level depends much on the projection.", "The remaining notes are on the crystal's structure and ground state.", "r²SCAN puts the magnetic metals Cr, Fe and Co too low in energy beside many of their compounds, so one that has been made can seem unstable, most of all where that element is among its competing phases.", "r²SCAN can give a metal moments that are too large, or that the real one lacks, and can choose the wrong order."], "caution": "The crystal's structure or ground state is in some doubt; see the notes after the results.", "structure": {"cell": {"a": 5.145, "c": 3.861}, "sites": [["La", "1a", 0, 0, 0], ["Co", "2c", "1/3", "2/3", 0], ["Co", "3g", 0.5, 0, 0.5]], "relaxed_in": "r²SCAN", "starting_structure": "a measured one from the Crystallography Open Database"}, "values": {"filled_shells": {"La 5d": {"electrons_per_atom": 2.6, "centre_eV": -2.95, "lower_mark_eV": -5.4, "upper_mark_eV": -0.7}, "La 4f": {"electrons_per_atom": 0.2, "centre_eV": -2.07, "lower_mark_eV": -4.1, "upper_mark_eV": -0.3}, "Co 3d": {"electrons_per_atom": 7.7, "centre_eV": -2.75, "lower_mark_eV": -4.5, "upper_mark_eV": -1.0}}, "states_at_the_fermi_level_per_eV_per_atom": 0.77, "mean_states_per_eV_per_atom_in_ranges_from_the_fermi_level": {"−1.5 to 0 eV": 0.89, "−0.3 to 0 eV": 0.68, "0 to 0.3 eV": 1.0, "0 to 1.5 eV": 1.16}, "shares_at_the_fermi_level_percent": {"Co 3d": 77, "La 5d": 10, "La 4f": 2, "the rest": 12}, "states_at_the_fermi_level_per_eV_per_atom_of_its_element": {"La 5d": 0.44, "La 4f": 0.077, "Co 3d": 0.71}}, "ground_state": {"method": "r²SCAN", "program": "our DFT code", "energy_above_hull_meV_per_atom": 66, "magnetic_order": "ferromagnetic"}, "notes_on_the_results": {"notes": ["Within 1.5 eV of the Fermi level the density of states, per eV and atom and averaged over about 0.1 eV, is highest (1.61) at +0.85 eV. It stays above half of that from +0.03 to +1.18 eV. Within 1.5 eV of the Fermi level it is lowest (0.39) at +1.40 eV.", "The remaining notes are on the crystal's structure and ground state.", "In its magnetic order, a distortion strains the crystal by up to 2.2% and shifts atoms by up to 0.07 Å, which is averaged out in the structure that is given.", "The search for the ground state has two passes, and its times and messages cover both. That descent is used where it ends clearly lower. The competing phases had no such descent, so a magnetic one may have a lower state too, which would raise the crystal against it.", "The filling of the orbitals can lower the symmetry, and so split sites and k-points that would be equivalent. The space group, polarity and names of k-points here are those of the structure with any slight distortion averaged out. To within 0.01 Å, the relaxed atoms themselves have the space group Cmmm."]}, "run_times": {"this_property": ["Our DFT code, r²SCAN single point with density of states (6 atoms, 576 k-points, 3,825-point k-mesh for the density of states, spin-polarised): 2.2 min on 4 vCPUs (Intel Xeon)."]}}